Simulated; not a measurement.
{"formula": "NaLiBr2", "space_group": "I-42d", "property": "spin–orbit splittings at the band edges", "method": {"name": "r²SCAN with spin–orbit coupling", "program": "dft", "known_error": "In our tests on 11 semiconductors with no atom heavier than tellurium, r²SCAN's split-off energies were typically 5% under the measured ones (in Carrier and Wei, arXiv:cond-mat/0403409), while its gaps are usually too narrow, and its spin splittings have had only one test against measurement (Sakano et al., arXiv:1205.3005)."}, "notes": ["The bands, and so the gap, were made self-consistent with spin–orbit coupling, with no atom moved.", "The remaining notes are on the crystal's structure and ground state.", "The gap of a halide in r²SCAN+rVV10 is typically 25 to 35% too narrow, by our tests."], "values": {"r²SCAN_gap_without_the_coupling_eV": 5.09, "r²SCAN_gap_with_the_coupling_eV": 4.95, "valence_top_at": "Γ", "conduction_bottom_at": "Γ", "valence_spin_splitting_meV": 0, "valence_spin_splitting_coefficient_α_eV_Å": "under 0.05", "conduction_spin_splitting_meV": 0, "conduction_spin_splitting_coefficient_α_eV_Å": "under 0.05"}, "structure": {"cell": {"a": 6.317, "c": 11.516}, "sites": [["Na", "4a", 0, 0, 0], ["Li", "4b", 0, 0, 0.5], ["Br", "8d", 0.2891, 0.25, 0.125]], "relaxed_in": "r²SCAN+rVV10", "starting_structure": "a calculated one from the Alexandria database"}, "ground_state": {"method": "r²SCAN+rVV10", "program": "dft", "energy_above_hull_meV_per_atom": 74, "magnetic_order": "none"}, "notes_on_the_results": {"notes": ["Without the coupling, the valence edge at Γ has three levels within 80 meV. With it, the second pair of levels there lies 56 meV lower than the first, and the third 526 meV lower. The closest fit to one threefold level has a split-off energy of 494 meV. That doesn't count as a value, since without the coupling another level lies 476 meV lower, and the coupling here may be strong enough to mingle the two.", "Without the coupling, the conduction edge isn't a threefold level that lies clear of the other bands, so it gets no split-off energy.", "Spins at the valence edge: the band's two branches lie within 1 meV of each other. Near Γ they have no splitting that is linear in k, or one with a coefficient under 0.05 eV Å. The fit gives about 0.017, which is too small to be resolved here.", "Spins at the conduction edge: the band's two branches lie within 1 meV of each other. Near Γ they have no splitting that is linear in k, or one with a coefficient under 0.05 eV Å.", "The remaining notes are on the crystal's structure and ground state.", "Started from a learned potential's guess instead, DFT relaxes the crystal into another form, with space group I-42d and 26.15 Å³ per atom, which is 6 meV per atom lower.", "Another structure of this formula, one from Alexandria in space group Pnma, lies 32 meV per atom below the crystal."]}, "run_times": {"this_property": ["r²SCAN single point, 2 runs (8 atoms): 5 s (36 k-points) and 10 s (200 k-points) on 4 vCPUs (Intel Xeon).", "r²SCAN single point with band energies, 2 runs (8 atoms, 36 k-points): 6 s (bands at 3 k-points) and 9 s (bands at 49 k-points) on 4 vCPUs (Intel Xeon).", "r²SCAN+SOC single point with band energies (8 atoms, 36 k-points, with a search for the band edges over many further k-points): 15 s on 16 vCPUs (Intel Xeon).", "Together these used 6.0 vCPU-minutes."]}}